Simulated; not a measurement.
{"formula": "Ge2Te3", "space_group": "R-3m", "property": "one free layer's structure and bands, and the energy to peel it off the crystal", "method": {"name": "r²SCAN+rVV10", "program": "dft", "known_error": "In our tests its exfoliation energies lay within the wide scatter of measurements for three crystals and 35% under the one measurement for a fourth, and of gapless layers only graphene has been compared, whose work function it put 0.3 eV too low."}, "notes": ["The layer's values leave out spin–orbit coupling.", "The shortest contact between the crystal's layers is Te–Te.", "The layer was relaxed with about 14 Å of vacuum between its images, keeping its symmetry, and wasn't tested for distortions or unstable vibrations. Its cell is converged to about 0.3% by its stress, with any steps made between relaxations in fixed cells.", "The space group and the ground state are the bulk crystal's, as are the sizes of the errors in the later notes, though their warnings about the method hold for the layer too."], "caution": "Some of these results are doubtful; see the notes after them.", "structure": {"free_layer": {"layer_group_in_its_standard_setting": "p-3m1", "cell": {"a": 3.96, "b": 3.96, "gamma": 120.0}, "columns": ["element", "x", "y", "height_Å"], "atoms": [["Ge", 0.6667, 0.3333, -1.874], ["Ge", 0.3333, 0.6667, 1.874], ["Te", 0.3333, 0.6667, -3.44], ["Te", 0.0, 0.0, 0.0], ["Te", 0.6667, 0.3333, 3.44]], "relaxed_in": "r²SCAN+rVV10"}, "bulk_crystal": {"cell": {"a": 3.971, "c": 30.276}, "sites": [["Ge", "6c", 0, 0, 0.3952], ["Te", "3a", 0, 0, 0], ["Te", "6c", 0, 0, 0.2194]], "relaxed_in": "r²SCAN+rVV10", "starting_structure": "a calculated one from the Alexandria database"}}, "values": {"exfoliation_energy_meV_per_Å2": 22.3, "exfoliation_energy_meV_per_atom": 61, "exfoliation_energy_from_a_better_stacking_meV_per_Å2": 24.4, "layer_band_gap_eV": 0.0, "layer_states_at_fermi_level_per_eV_per_atom": 0.48, "layer_work_function_eV": 4.97, "layer_magnetic_order": "none", "layer_thickness_between_outermost_nuclei_Å": 6.88, "layer_strain_when_freed_percent": -0.3, "layer_spacing_in_the_crystal_Å": 10.09, "shortest_contact_between_layers_Å": 3.93}, "ground_state": {"method": "r²SCAN+rVV10", "program": "dft", "energy_above_hull_meV_per_atom": 47, "magnetic_order": "none"}, "notes_on_the_results": {"notes": ["By an estimate from runs of rigid layers, the crystal would gain 2.2 meV/Å² by sliding its layers to another stacking.", "The remaining notes are on the crystal's structure and ground state.", "Another structure of this formula, one from Alexandria in space group P-31m, lies 28 meV per atom below the crystal."]}, "run_times": {"this_property": ["r²SCAN+rVV10 single point, 6 runs (5 atoms): from 10 s (196 k-points, cell with vacuum) to 37 s (1,372 k-points) on 4 vCPUs (AMD EPYC), summing to 2.1 min.", "r²SCAN+rVV10 single point (5 atoms, 1,372 k-points): 22 s on 16 vCPUs (AMD EPYC).", "r²SCAN+rVV10 relaxation in a fixed cell, 3 runs (5 atoms, 196 k-points, cell with vacuum, 4 steps): 7 to 8 s each on 16 vCPUs, summing to 22 s.", "r²SCAN+rVV10 single point with band energies (5 atoms, 196 k-points, bands at 115 k-points, cell with vacuum): 11 s on 16 vCPUs (AMD EPYC).", "Together these used 23 vCPU-minutes."]}}